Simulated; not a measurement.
{"formula": "Sr2MgUO6", "space_group": "P2_1/c", "property": "Bader charges", "method": {"name": "r²SCAN, with Bader's analysis of the density", "program": "our DFT code", "known_error": "In our tests on over 100 crystals, our DFT code's and VASP's mean charges of an element differed by 0.01 e in the median, and by about 0.3 e at most, in perchlorates, where our DFT code's match a calculation with all the electrons."}, "notes": ["A Bader charge is not an oxidation state: in a salt it's usually smaller, and in an alloy it also counts how the atoms share the space.", "Our own script averages the atoms' charges, and gives any maximum of the density on a bond between two like atoms of a non-metal or metalloid to those atoms.", "The values leave out spin–orbit coupling.", "The remaining notes are on the crystal's structure and ground state.", "Where empty 5f levels set the gap, that in r²SCAN can be far narrower than a hybrid functional's, and we haven't tested it against measurement.", "With spin–orbit coupling a gap in r²SCAN is usually too narrow, so it needn't be nearer the real one than the gap without."], "structure": {"cell": {"a": 5.789, "b": 5.823, "c": 10.009, "beta": 125.16}, "sites": [["Sr", "4e", 0.2412, 0.0332, 0.7487], ["Mg", "2a", 0, 0, 0], ["U", "2d", 0.5, 0, 0.5], ["O", "4e", 0.1779, 0.2122, 0.462], ["O", "4e", 0.2468, 0.7167, 0.4592], ["O", "4e", 0.3268, 0.0186, 0.2518]], "relaxed_in": "r²SCAN", "starting_structure": "a calculated one from the Materials Project"}, "values": {"mean_charges_e": {"Sr": 1.62, "Mg": 1.76, "U": 2.9, "O": -1.32}, "mean_basin_volumes_Å3": {"Sr": 16.4, "Mg": 4.7, "U": 13.7, "O": 14.4}}, "ground_state": {"method": "r²SCAN", "program": "our DFT code", "energy_above_hull_meV_per_atom": 9, "magnetic_order": "none"}, "run_times": {"this_property": ["Our DFT code, r²SCAN single point with Bader charges (20 atoms, 150 k-points): 11 s on 16 vCPUs (AMD EPYC)."]}}